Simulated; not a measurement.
{"formula": "Au3Zn2Sn2", "space_group": "C2/m", "property": "electric field gradients and quadrupole couplings", "method": {"name": "r²SCAN", "program": "dft", "known_error": "These runs use's own PAW data, which differ from the ground state's."}, "notes": ["The gradients are for atoms at rest. Vzz is the tensor's principal value of largest size. A coupling is the size of eQVzz/h, for the isotope's tabulated quadrupole moment Q (Stone, IAEA, INDC(NDS)-0833, 2021). A site's number counts its element's sites in the structure's order.", "Spin–orbit coupling is left out, which can move the gradients at and beside Au and Sn. In our tests it moved some heavy elements' by next to nothing, and Bi's in Bi₂Se₃ by over half."], "caution": "Some of these results are doubtful; see the notes after them.", "structure": {"cell": {"a": 7.456, "b": 4.321, "c": 10.168, "beta": 119.39}, "sites": [["Au", "2a", 0, 0, 0], ["Au", "4i", 0.1873, 0, 0.7841], ["Zn", "4i", 0.4075, 0, 0.1097], ["Sn", "4i", 0.2469, 0, 0.3653]], "relaxed_in": "r²SCAN", "starting_structure": "a calculated one from the Alexandria database"}, "values": {"sites": {"Au1": {"Vzz_1e21_V_per_m2": 5.9, "asymmetry": 0.04, "Vzz_axis": "at 66° to its shortest bond (to Zn)", "isotope": "197Au", "quadrupole_coupling_size_MHz": 78.0, "highest_NQR_line_MHz": 39.0}, "Au2": {"Vzz_1e21_V_per_m2": 4.65, "asymmetry": 0.03, "Vzz_axis": "towards a neighbouring Zn", "isotope": "197Au", "quadrupole_coupling_size_MHz": 61.4, "highest_NQR_line_MHz": 30.7}, "Zn": {"Vzz_1e21_V_per_m2": 4.59, "asymmetry": 0.02, "isotope": "67Zn", "quadrupole_coupling_size_MHz": 13.5, "highest_NQR_line_MHz": 4.06}, "Sn": {"Vzz_1e21_V_per_m2": 5.29, "asymmetry": 0.01}}}, "ground_state": {"method": "r²SCAN", "program": "dft", "energy_above_hull_meV_per_atom": 61, "magnetic_order": "none"}, "notes_on_the_results": {"notes": ["At Au1, a coarser mesh of k-points changes the gradient by 7%.", "At Au2, a coarser mesh of k-points changes the gradient by 5%.", "By Löwdin's projections in the DFT code, Au1's d orbitals hold 9.76 electrons, and dxy + dx²−y² − (dxz + dyz)/2 − dz² is +0.01, with z along the axis of Vzz; Au2's d orbitals hold 9.70 electrons, and dxy + dx²−y² − (dxz + dyz)/2 − dz² is −0.03, with z along the axis of Vzz. These counts move charge from anions to cations, so they compare only between sites with like neighbours, and to about 0.03 electron. A positive imbalance makes Vzz more positive, but uneven p orbitals, which aren't counted, often outweigh it.", "The gradient at Au1 and Au2 is less sure than the known error says. Those of linear gold(I) were 11 to 38% too small, and those of square-planar gold(III) up to 1.9 mm/s off, most of all where the measured one is near zero.", "At Zn and Sn, a coarser mesh of k-points may change the gradient by up to a quarter, or by 0.04 × 10²¹ V/m² where it is small.", "The remaining notes are on the crystal's structure and ground state.", "The crystal's relaxation moved far from the starting structure.", "The crystal's structure is within 0.1 Å of space group R-3m."]}, "run_times": {"this_property": ["r²SCAN single point with electric field gradients (7 atoms, 2,888 k-points): 41 s on 16 vCPUs (Intel Xeon).", "r²SCAN single point with electric field gradients on a coarser k-mesh as a check (7 atoms, 1,350 k-points): 42 s on 4 vCPUs (Intel Xeon).", "r²SCAN single point (7 atoms, 640 k-points): 28 s on 16 vCPUs (AMD EPYC).", "Together these used 21 vCPU-minutes."]}}